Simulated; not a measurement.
{"formula": "Sm2O2Te", "space_group": "I4/mmm", "property": "Bader charges", "method": {"name": "r²SCAN, with Bader's analysis of the density", "program": "our DFT code", "known_error": "In our tests on ten compounds of lanthanides with 4f in the core, our DFT code's charge on the lanthanide was 0.03 to 0.08 e higher than VASP's, and no other element's differed by more."}, "notes": ["A Bader charge is not an oxidation state: in a salt it's usually smaller, and in an alloy it also counts how the atoms share the space.", "Our own script averages the atoms' charges, and gives any maximum of the density on a bond between two like atoms of a non-metal or metalloid to those atoms.", "The values leave out spin–orbit coupling.", "The remaining notes are on the crystal's structure and ground state.", "Sm is calculated as trivalent, with its 4f electrons held in the core, so their moment and levels are left out. Its PAW file is pslibrary's, regenerated with an added f projector that was set by agreement with VASP.", "Sm's empty 4f level may really lie below the conduction band, and narrow the gap.", "The gap in r²SCAN is typically 20 to 30% too narrow, by our tests.", "The ground state's values with spin–orbit coupling are our DFT code's without it, plus the changes that VASP finds in r²SCAN, since our DFT code can't add it with our PAW files that hold 4f electrons in the core."], "values": {"mean_charges_e": {"Sm": 2.07, "O": -1.39, "Te": -1.35}, "mean_basin_volumes_Å3": {"Sm": 17.0, "O": 13.2, "Te": 41.7}}, "structure": {"cell": {"a": 4.003, "c": 12.748}, "sites": [["Sm", "4e", 0, 0, 0.339], ["O", "4d", 0, 0.5, 0.25], ["Te", "2a", 0, 0, 0]], "relaxed_in": "r²SCAN", "starting_structure": "a measured one from the Crystallography Open Database"}, "ground_state": {"method": "r²SCAN", "program": "our DFT code", "energy_above_hull_meV_per_atom": 0, "magnetic_order_without_4f_moments": "none"}, "run_times": {"this_property": ["Our DFT code, r²SCAN single point with Bader charges (5 atoms, 400 k-points): 7 s on 4 vCPUs (AMD EPYC)."]}}